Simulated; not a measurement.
{"material": "V₃Si on AlP(110)", "family": "semiconductors under one contact", "design": {"semiconductor": "AlP", "face": "(110)", "contact": "V3Si"}, "name": "V₃Si on AlP(110)", "semiconductor": "AlP", "semiconductor_face": "(110)", "contact": "V3Si", "contact_structure": "A15", "contact_space_group": "Pm-3n", "spin": "none, so any magnetic order is left out", "terminating_element": null, "segregated_element": null, "method": "Periodic cells of alternating semiconductor and contact, each with two interfaces and its own orientation of the contact, which takes the strain. The learned potential PET-MAD chose each cell's endings and arrangement. Our DFT code then relaxed all but the semiconductor's middle in r²SCAN (PAW, 480 eV). A barrier joins r²SCAN's Fermi level to the bulk's HSE06 band edges through the electrostatic potential in that middle, with spin–orbit coupling in the valence edge. It and the interface energy are means of the cell's two interfaces. The interface energy is against the bulk semiconductor and the strained contact, whose strain energy is the learned potential's, at the chemical potentials given, which are in the middle of any range that is left free, and against the pure element for any added atoms. That with no reservoir has each cell at the potentials that favour it least, of those that the two crystals allow. A relaxation has settled once its forces are under 0.12 eV/Å and the next step promises under 0.03 eV, or once they are under 0.35 eV/Å and two steps have gained under 0.03 eV.", "check_against_measurements": {"summary": "The calculated electron barriers were compared with 84 published values, for cleanly laid metals and a few silicides on 16 semiconductors, and their difference between two semiconductors under one contact was 0.42 eV off (root mean square), or 0.38 eV without two partly finished cases. Diamond, SiC, GaN and ZnO were then set aside, as their barriers had been 0.6 to 1.2 eV off in separate checks of changing the contact, and on the other eleven it was 0.30 eV off, against 0.58 eV for predicting none, with barriers that were 0.16 eV too low on average, and nearly 0.4 eV on ZnS, ZnTe and CdTe. The difference between two contacts on one III–V crystal was worse than predicting none, and so was that between two nitrides or other such compounds on Si or Ge. On Ge, counting a later comparison, six of the seven contacts that were calculated under 0.35 eV measure 0.49 to 0.60. The ordered alloys, InAs, GaSb, AlSb, AlP, BP, BAs, BeTe, CdSe, the polar faces of CdS, compound contacts on any of these but Si and Ge, hole barriers, interface energies and the effect of changing the face are unchecked.", "properties": {"electron barrier": {"bar": "missed, with an error in a change of 0.42 eV, against a bar of 0.40 and 1.50 for predicting no change, once two partly finished cases are counted", "least_change_taken_as_resolved": "0.45 eV"}}, "failed": {"a barrier's change between two contacts on one III–V crystal": "an error in a change of 0.22 eV, against a bar of 0.40 and 0.17 for predicting no change", "a barrier's change between two nitrides or other such compounds on Si or Ge": "an error in a change of 0.36 eV, against a bar of 0.40 and 0.26 for predicting no change"}}, "notes": ["with one cell, the barrier is that of the arrangement found, and another search could give a different one", "every interface is clean and at 0 K; the search lets the outer 3 to 4 Å of each crystal mix, which for a reactive metal can take up most or all of the contact, as that may be only 11 Å thick", "the search is short and can miss the lowest arrangement, and the barriers have no image lowering or band bending", "the k-mesh is shifted to leave out the zone's centre, so states at a band's very edge aren't sampled; a negative barrier means that the Fermi level lies in the band, and its size is rough", "VASP supplied the band edges' small steps from the k-mesh to the true extrema, and the spin–orbit shift"], "caution": "Some of these results are doubtful; see the notes after them.", "electron_barrier_eV": 0.79, "hole_barrier_eV": 1.47, "hse06_band_gap_eV": 2.26, "interface_energy_J_per_m2": 0.76, "interface_energy_with_no_reservoir_J_per_m2": 1.61, "values_are": "means over the cells", "cells_without_a_result": 0, "barrier_standard_error_eV": 0.32, "barrier_standard_error_is": "from the difference between a cell's two interfaces", "chemical_potentials_against_the_elements_eV": {"Al": -0.75, "P": -0.75, "V": -0.34, "Si": -1.01}, "cells": [{"contact_face": "(110)", "contact_strains_percent": [1.3, 1.3], "area_angstrom2": 63.5, "formula": "Al36P40Si12V47", "electron_barrier_eV": 0.79, "hole_barrier_eV": 1.47, "interface_energy_J_per_m2": 0.76, "rough_electron_barriers_at_the_semiconductors_upper_and_lower_faces_from_the_field_in_its_middle_eV": [1.11, 0.47], "k_mesh": [4, 4, 1], "largest_force_eV_per_angstrom": 0.077, "relaxation_settled": true, "thickest_mixed_layer_angstrom": 0.0, "contact_atoms": 59, "contact_atoms_over_3.6_angstrom_from_the_semiconductors": 35, "structure_from_the_learned_potential": {"lattice_angstrom": [[3.869, 5.472, 0.0], [-7.738, 5.472, 0.0], [0.034, -1.806, 36.135]], "species": ["V", "V", "V", "V", "Si", "Si", "Si", "Si", "V", "V", "V", "V", "V", "V", "V", "V", "V", "V", "V", "Al", "P", "P", "P", "Al", "P", "P", "Al", "P", "Al", "Al", "Al", "Al", "Al", "P", "P", "P", "Al", "P", "Al", "P", "Al", "P", "Al", "P", "Al", "P", "Al", "P", "Al", "P", "Al", "P", "Al", "P", "Al", "P", "Al", "P", "Al", "P", "Al", "P", "Al", "P", "Al", "P", "Al", "P", "Al", "P", "Al", "P", "Al", "P", "Al", "P", "Al", "P", "P", "P", "P", "Al", "Al", "Al", "P", "Al", "Al", "Al", "P", "P", "Al", "P", "P", "P", "P", "V", "V", "V", "V", "V", "V", "V", "V", "V", "V", "V", "V", "Si", "Si", "Si", "Si", "V", "V", "V", "V", "V", "V", "V", "V", "V", "V", "V", "V", "Si", "Si", "Si", "Si", "V", "V", "V", "V", "V", "V", "V", "V"], "cartesian_positions_angstrom": [[0.62, 2.424, -15.461], [-0.352, 5.195, -15.458], [-3.288, 5.169, -15.428], [-4.223, 7.933, -15.431], [-1.826, 7.233, -14.684], [-1.847, 3.088, -14.666], [2.091, 4.539, -14.645], [-5.672, 5.875, -14.613], [-4.284, 3.777, -13.804], [-3.172, 9.375, -13.779], [0.624, 6.622, -13.73], [-0.373, 1.023, -13.727], [0.148, 3.703, -13.256], [-1.848, 5.169, -13.188], [-3.76, 6.592, -13.061], [-5.57, 7.975, -13.096], [-2.209, 2.573, -12.138], [-6.019, 5.272, -12.075], [2.386, 5.17, -12.072], [-1.461, 7.671, -11.994], [0.002, 5.397, -11.737], [-3.612, 4.534, -11.644], [-3.828, 8.842, -11.578], [0.23, 1.915, -11.378], [2.076, 6.972, -9.868], [-5.95, 6.67, -9.669], [-3.91, 10.624, -9.678], [-1.865, 7.071, -9.615], [-3.786, 5.659, -9.601], [0.047, 5.754, -9.45], [-5.867, 8.097, -7.74], [-1.886, 2.773, -7.803], [-1.908, 8.311, -7.669], [0.047, 4.122, -7.76], [-3.816, 4.165, -7.755], [-3.958, 9.472, -7.667], [-3.835, 5.483, -5.784], [-1.907, 6.856, -5.803], [-7.779, 5.458, -5.792], [-5.823, 6.786, -5.793], [0.017, 5.479, -5.791], [-1.932, 1.401, -5.854], [-1.935, 8.208, -3.869], [-3.869, 4.104, -3.869], [1.935, 2.736, -3.869], [-3.869, 9.576, -3.869], [-1.935, 2.736, -3.869], [0.0, 4.104, -3.869], [-3.869, 5.472, -1.935], [-1.935, 6.84, -1.935], [-7.738, 5.472, -1.935], [-5.804, 6.84, -1.935], [0.0, 5.472, -1.935], [-1.935, 1.368, -1.935], [-1.935, 8.208, 0.0], [-3.869, 4.104, 0.0], [-5.804, 8.208, 0.0], [-3.869, 9.576, 0.0], [-1.935, 2.736, 0.0], [0.0, 4.104, 0.0], [-3.869, 5.472, 1.935], [-1.935, 6.84, 1.935], [-7.738, 5.472, 1.935], [-5.804, 6.84, 1.935], [0.0, 5.472, 1.935], [-1.935, 1.368, 1.935], [-1.935, 8.208, 3.869], [-3.869, 4.104, 3.869], [-5.804, 8.208, 3.869], [-3.869, 9.576, 3.869], [-1.935, 2.736, 3.869], [0.0, 4.104, 3.869], [-3.894, 5.447, 5.825], [-1.949, 6.788, 5.723], [-7.732, 5.49, 5.807], [-5.797, 6.859, 5.821], [0.007, 5.463, 5.816], [-1.938, 1.382, 5.837], [-0.017, 4.1, 7.766], [-3.916, 4.069, 7.773], [-3.826, 9.586, 7.757], [-1.938, 8.159, 7.607], [-5.794, 8.273, 7.74], [-1.963, 2.732, 7.813], [-1.998, 6.626, 9.398], [-7.694, 5.698, 9.53], [-4.108, 5.436, 9.74], [0.065, 5.428, 9.73], [-5.816, 7.056, 9.718], [1.93, 6.883, 9.773], [-2.103, 8.317, 10.968], [0.114, 4.044, 11.816], [-3.715, 10.839, 11.929], [-3.688, 2.732, 12.095], [-3.735, 6.734, 12.157], [-1.436, 1.915, 12.235], [-6.038, 7.552, 12.246], [-5.139, 4.684, 12.418], [-2.237, 4.832, 12.443], [2.074, 4.725, 13.293], [-3.693, 8.844, 13.339], [0.139, 6.088, 13.341], [-1.76, 7.461, 13.481], [-0.381, 3.311, 14.072], [-7.061, 6.195, 14.092], [-3.176, 3.457, 14.228], [-4.249, 6.046, 14.277], [2.09, 6.776, 14.886], [-5.657, 8.179, 14.892], [-1.797, 9.54, 14.961], [-1.764, 5.409, 14.969], [0.644, 4.726, 15.713], [-4.209, 10.223, 15.721], [-0.322, 7.451, 15.773], [-3.23, 7.502, 15.78], [0.154, 2.003, 16.544], [-3.715, 4.74, 16.619], [-1.769, 3.355, 16.579], [-5.656, 6.128, 16.592], [-1.286, 6.118, 17.438], [-5.164, 8.851, 17.404], [1.61, 6.108, 17.405], [-2.269, 8.841, 17.436], [0.157, 8.158, 18.233], [-3.721, 10.897, 18.207], [0.161, 4.059, 18.204], [-3.716, 6.797, 18.241], [-2.263, 4.729, 19.004], [-6.134, 7.483, 19.011], [-1.287, 2.01, 19.012], [-5.164, 4.75, 19.028], [2.092, 4.736, 19.849], [-1.778, 7.484, 19.876], [0.153, 6.101, 19.855], [-3.701, 8.855, 19.867]]}, "structure_relaxed_in_r2scan": {"lattice_angstrom": [[3.869, 5.472, 0.0], [-7.738, 5.472, 0.0], [0.037, -1.817, 36.118]], "species": ["V", "V", "V", "V", "Si", "Si", "Si", "Si", "V", "V", "V", "V", "V", "V", "V", "V", "V", "V", "V", "Al", "P", "P", "P", "Al", "P", "P", "Al", "P", "Al", "Al", "Al", "Al", "Al", "P", "P", "P", "Al", "P", "Al", "P", "Al", "P", "Al", "P", "Al", "P", "Al", "P", "Al", "P", "Al", "P", "Al", "P", "Al", "P", "Al", "P", "Al", "P", "Al", "P", "Al", "P", "Al", "P", "Al", "P", "Al", "P", "Al", "P", "Al", "P", "Al", "P", "Al", "P", "P", "P", "P", "Al", "Al", "Al", "P", "Al", "Al", "Al", "P", "P", "Al", "P", "P", "P", "P", "V", "V", "V", "V", "V", "V", "V", "V", "V", "V", "V", "V", "Si", "Si", "Si", "Si", "V", "V", "V", "V", "V", "V", "V", "V", "V", "V", "V", "V", "Si", "Si", "Si", "Si", "V", "V", "V", "V", "V", "V", "V", "V"], "cartesian_positions_angstrom": [[0.64, 2.462, -15.429], [-0.369, 5.193, -15.446], [-3.271, 5.195, -15.407], [-4.225, 7.927, -15.417], [-1.829, 7.237, -14.694], [-1.85, 3.075, -14.686], [2.097, 4.554, -14.66], [-5.677, 5.882, -14.642], [-4.302, 3.779, -13.832], [-3.199, 9.392, -13.801], [0.63, 6.605, -13.775], [-0.359, 1.046, -13.73], [0.139, 3.732, -13.263], [-1.855, 5.14, -13.19], [-3.765, 6.575, -13.082], [-5.58, 7.976, -13.109], [-2.23, 2.552, -12.154], [-5.982, 5.295, -12.082], [2.391, 5.152, -12.068], [-1.478, 7.671, -11.951], [0.021, 5.446, -11.752], [-3.624, 4.513, -11.676], [-3.821, 8.832, -11.588], [0.234, 1.92, -11.363], [2.091, 6.974, -9.856], [-5.969, 6.629, -9.642], [-3.92, 10.592, -9.706], [-1.882, 7.055, -9.606], [-3.802, 5.642, -9.631], [0.045, 5.751, -9.464], [-5.872, 8.084, -7.74], [-1.883, 2.778, -7.806], [-1.914, 8.312, -7.674], [0.054, 4.126, -7.761], [-3.82, 4.166, -7.765], [-3.966, 9.47, -7.672], [-3.839, 5.48, -5.796], [-1.911, 6.86, -5.801], [-7.784, 5.459, -5.802], [-5.825, 6.786, -5.785], [0.016, 5.482, -5.797], [-1.935, 1.407, -5.85], [-1.935, 8.208, -3.869], [-3.869, 4.104, -3.869], [1.935, 2.736, -3.869], [-3.869, 9.576, -3.869], [-1.935, 2.736, -3.869], [0.0, 4.104, -3.869], [-3.869, 5.472, -1.935], [-1.935, 6.84, -1.935], [-7.738, 5.472, -1.935], [-5.804, 6.84, -1.935], [0.0, 5.472, -1.935], [-1.935, 1.368, -1.935], [-1.935, 8.208, 0.0], [-3.869, 4.104, 0.0], [-5.804, 8.208, 0.0], [-3.869, 9.576, 0.0], [-1.935, 2.736, 0.0], [0.0, 4.104, 0.0], [-3.869, 5.472, 1.935], [-1.935, 6.84, 1.935], [-7.738, 5.472, 1.935], [-5.804, 6.84, 1.935], [0.0, 5.472, 1.935], [-1.935, 1.368, 1.935], [-1.935, 8.208, 3.869], [-3.869, 4.104, 3.869], [-5.804, 8.208, 3.869], [-3.869, 9.576, 3.869], [-1.935, 2.736, 3.869], [0.0, 4.104, 3.869], [-3.902, 5.448, 5.823], [-1.954, 6.785, 5.72], [-7.726, 5.488, 5.822], [-5.796, 6.867, 5.819], [0.003, 5.466, 5.821], [-1.937, 1.378, 5.832], [-0.027, 4.107, 7.766], [-3.925, 4.06, 7.752], [-3.816, 9.59, 7.777], [-1.944, 8.133, 7.62], [-5.795, 8.289, 7.736], [-1.966, 2.731, 7.806], [-2.019, 6.595, 9.419], [-7.696, 5.718, 9.562], [-4.162, 5.409, 9.724], [0.049, 5.421, 9.751], [-5.817, 7.076, 9.706], [1.914, 6.874, 9.756], [-2.059, 8.342, 10.922], [0.112, 4.03, 11.854], [-3.697, 10.89, 11.969], [-3.657, 2.748, 12.094], [-3.75, 6.729, 12.169], [-1.441, 1.888, 12.244], [-6.046, 7.594, 12.243], [-5.131, 4.68, 12.408], [-2.228, 4.843, 12.447], [2.081, 4.727, 13.306], [-3.695, 8.835, 13.331], [0.146, 6.099, 13.367], [-1.766, 7.46, 13.454], [-0.375, 3.334, 14.107], [-7.05, 6.178, 14.118], [-3.187, 3.451, 14.236], [-4.247, 6.058, 14.281], [2.097, 6.787, 14.906], [-5.655, 8.173, 14.919], [-1.783, 9.538, 14.973], [-1.774, 5.418, 14.991], [0.663, 4.744, 15.707], [-4.225, 10.207, 15.709], [-0.322, 7.445, 15.768], [-3.21, 7.528, 15.768], [0.153, 1.999, 16.549], [-3.707, 4.736, 16.616], [-1.764, 3.355, 16.576], [-5.661, 6.122, 16.591], [-1.282, 6.116, 17.46], [-5.16, 8.845, 17.438], [1.618, 6.113, 17.438], [-2.262, 8.837, 17.454], [0.162, 8.157, 18.23], [-3.716, 10.894, 18.202], [0.156, 4.051, 18.195], [-3.706, 6.794, 18.235], [-2.26, 4.737, 18.985], [-6.124, 7.483, 18.986], [-1.285, 1.998, 18.984], [-5.169, 4.744, 18.993], [2.091, 4.725, 19.828], [-1.765, 7.48, 19.878], [0.15, 6.099, 19.846], [-3.697, 8.853, 19.859]]}}], "notes_on_the_results": {"notes": ["in cell 1 the two interfaces together are rich in the semiconductor's anions, as the search could choose among a face's endings and add atoms; a real contact with fewer to draw on could have another barrier", "the search could add or remove atoms at the chemical potentials given, as if from a reservoir, and the interface energy includes what that gained; had the two crystals been their only source, with pure elements left over, the same cells would give 1.61 J/m², or less if those elements reacted in turn"]}, "run_times": ["structure search with the learned potential PET-MAD, 2 runs (135 to 206 atoms): 1,228 to 1,935 s each on 16 vCPUs (AMD EPYC).", "r²SCAN relaxation in our DFT code (135 atoms): 92 s on 16 vCPUs (Intel Xeon).", "r²SCAN single point in our DFT code (135 atoms): 586 s on 16 vCPUs (AMD EPYC)."]}